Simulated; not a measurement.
{"formula": "VMnRuRh", "space_group": "F-43m", "property": "orbital make-up of the electronic states", "method": {"name": "r²SCAN, with Löwdin's projections of the states", "program": "our DFT code", "known_error": "In our tests on 61 crystals, our DFT code and VASP agreed within 0.05 eV on a centre and 1 point on a share nine times in ten, but another choice of orbitals often changes a share by 10 to 60% of itself, and typically moves a centre by 0.1 eV, or by 0.3 for an early metal's d and 0.7 for a metal's p."}, "notes": ["Our DFT code projects the states on free atoms' orbitals, made orthogonal by Löwdin's method, and our own script averages over energy, so counts and shares are approximate.", "A shell's centre is the mean energy of the middle 80% of its filled states, over all its element's atoms, and its marks are the means around their 10% and 90% points. Its count includes its share of the bonds, so a formally empty shell has one too.", "Energies are from the Fermi level, and states are counted down to −12 eV, or −17 for V 3d. A shell may have gaps between its marks, so its centre is a mean and needn't be a level. Weight in a distant band can pull a mark far out, and the centre too.", "Densities of states are of both spins, and are converged to about 5%, except beside narrow peaks and in dips. Those at the Fermi level are averaged over about 0.1 eV, so beside a steep edge they take in its tail.", "The rest of the states lies in shells that aren't named, such as most elements' outer s, or in no orbital, as between the atoms. Most metals' empty p shells aren't projected on, so their neighbours' counts and shares take in part of that weight.", "The remaining notes are on the crystal's structure and ground state.", "r²SCAN can give a metal moments that are too large, or that the real one lacks, and can choose the wrong order."], "values": {"filled_shells": {"V 3d": {"electrons_per_atom": 3.7, "centre_eV": -2.63, "lower_mark_eV": -4.8, "upper_mark_eV": -0.7}, "Mn 3d": {"electrons_per_atom": 5.5, "centre_eV": -2.95, "lower_mark_eV": -4.9, "upper_mark_eV": -1.1}, "Ru 4d": {"electrons_per_atom": 7.4, "centre_eV": -2.89, "lower_mark_eV": -5.0, "upper_mark_eV": -1.0}, "Rh 4d": {"electrons_per_atom": 8.3, "centre_eV": -3.43, "lower_mark_eV": -5.1, "upper_mark_eV": -1.4}}, "states_at_the_fermi_level_per_eV_per_atom": 0.25, "mean_states_per_eV_per_atom_in_ranges_from_the_fermi_level": {"−1.5 to 0 eV": 0.8, "−0.3 to 0 eV": 0.35, "0 to 0.3 eV": 0.41, "0 to 1.5 eV": 1.42}, "shares_at_the_fermi_level_percent": {"V 3d": 35, "Ru 4d": 21, "Rh 4d": 16, "Mn 3d": 11, "the rest": 16}, "states_at_the_fermi_level_per_eV_per_atom_of_its_element": {"V 3d": 0.35, "Mn 3d": 0.11, "Ru 4d": 0.2, "Rh 4d": 0.16}}, "structure": {"cell": {"a": 6.017}, "sites": [["V", "4a", 0, 0, 0], ["Mn", "4b", 0.5, 0.5, 0.5], ["Ru", "4c", 0.25, 0.25, 0.25], ["Rh", "4d", 0.75, 0.75, 0.75]], "relaxed_in": "r²SCAN", "starting_structure": "a calculated one from the Alexandria database"}, "ground_state": {"method": "r²SCAN", "program": "our DFT code", "energy_above_hull_meV_per_atom": 40, "magnetic_order": "ferromagnetic"}, "notes_on_the_results": {"notes": ["Within 1.5 eV of the Fermi level the density of states, per eV and atom and averaged over about 0.1 eV, is highest (2.30) at +0.95 eV. It stays above half of that from +0.48 to +1.48 eV. Within 1.5 eV of the Fermi level it is lowest (0.24) at −0.05 eV."]}, "run_times": {"this_property": ["Our DFT code, r²SCAN single point with density of states (4 atoms, 10×10×10 k-mesh, 19×19×19 k-mesh for the density of states, spin-polarised): 53 s on 4 vCPUs (AMD EPYC)."]}}